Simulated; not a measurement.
{"formula": "Ba2GaZrTe5", "space_group": "Cmc2_1", "property": "magnetic moments under pressure", "method": {"name": "r²SCAN+rVV10, from cells of slightly less and more volume with the shape and atoms relaxed, at 0 K", "program": "dft", "known_error": "In our tests of r²SCAN on three strongly magnetic metals, the net moment's fall with pressure was within 12% of the measured one in two of them, but three times too small in YFe₂, and in 29 crystals whose d ln m/d ln V was 1 or more, another meta-GGA found no magnetic order in half, and typically differed by a factor of two in the rest."}, "notes": ["The values leave out spin–orbit coupling."], "caution": "The crystal's structure or ground state is in some doubt; see the notes after the results.", "structure": {"cell": {"a": 4.521, "b": 19.757, "c": 13.776}, "sites": [["Ba", "4a", 0, 0.121, 0], ["Ba", "4a", 0, 0.1298, 0.3777], ["Ga", "4a", 0, 0.4409, 0.2565], ["Zr", "4a", 0, 0.2065, 0.6725], ["Te", "4a", 0, 0.0512, 0.653], ["Te", "4a", 0, 0.2947, 0.0343], ["Te", "4a", 0, 0.3087, 0.3186], ["Te", "4a", 0, 0.35, 0.6868], ["Te", "4a", 0, 0.4983, 0.9232]], "relaxed_in": "r²SCAN+rVV10", "starting_structure": "a calculated one from the Alexandria database"}, "values": {"log_moment_slope_with_log_volume": 1.05, "hydrostatic_bulk_modulus_GPa": 33.1}, "ground_state": {"method": "r²SCAN+rVV10", "program": "dft", "energy_above_hull_meV_per_atom": 62, "magnetic_order": "antiferromagnetic", "kind_of_order_is_decided_in_this_method": false}, "notes_on_the_results": {"notes": ["With 2% less and more volume (steps of 0.02 in ln V), and the shape and atoms relaxed, in the same magnetic order, the pressure changes by +0.69 and −0.63 GPa, which is a bulk modulus of 33.1 GPa. Each 1% of volume changes a by 0.17%, b by 0.46% and c by 0.37%.", "The integral of the spin density's size, which is 0.05 μB per atom, changes by −2.28% when squeezed and by +1.93% when stretched, so d ln m/d ln V is 1.05.", "The remaining notes are on the crystal's structure and ground state.", "The magnetic order is undecided, since the lowest states are too close to rank with confidence. DFT often gives a metal weak moments that the real one lacks, so this one's may not be real."]}, "run_times": {"this_property": ["r²SCAN+rVV10 relaxation in a fixed cell, 7 runs (36 atoms, 90 k-points, spin-polarised): from 4.2 min (3 steps) to 14 min (5 steps) on 16 vCPUs (Intel Xeon), summing to 58 min."]}}